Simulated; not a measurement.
{"formula": "Ca2FeAlPO3", "space_group": "P4/nmm", "property": "a calculation that gave no result", "of": {"calculation": "a slab", "settings": {"faces": 3, "most_electrons": 2100, "hybrid_electrons": 1200, "states": true, "thickness": 12, "hybrid": false}, "face": "(1 1 0)"}, "method": {"name": "a slab, for the crystal as relaxed in r²SCAN", "program": "dft"}, "notes": ["The remaining notes are on the crystal's structure and ground state.", "In square sheets of Fe in tetrahedra, r²SCAN gives moments that are too large, and often a gap. Real crystals with such sheets are mostly metals, with smaller moments or, as in FeSe and LiFeAs, no magnetic order.", "r²SCAN can give a metal moments that are too large, or that the real one lacks, and can choose the wrong order."], "caution": "The crystal's structure or ground state is in some doubt; see the notes after the results.", "structure": {"origin_choice": 2, "cell": {"a": 3.694, "c": 15.001}, "sites": [["Ca", "2c", 0.25, 0.25, 0.1929], ["Ca", "2c", 0.25, 0.25, 0.4169], ["Fe", "2a", 0.75, 0.25, 0], ["Al", "2c", 0.25, 0.25, 0.6869], ["P", "2c", 0.25, 0.25, 0.9121], ["O", "2c", 0.25, 0.25, 0.5673], ["O", "4f", 0.75, 0.25, 0.2918]], "relaxed_in": "r²SCAN", "starting_structure": "a calculated one from the Materials Cloud three-dimensional crystals database, as copied in the data set Massive Atomic Diversity"}, "ground_state": {"method": "r²SCAN", "program": "dft", "energy_above_hull_meV_per_atom": 0, "magnetic_order": "antiferromagnetic"}, "notes_on_the_results": {"notes": ["The slab of (1 1 0) gave no values. A run needed more time or memory than it was given.", "The remaining notes are on the crystal's structure and ground state.", "In its magnetic order, a distortion strains the crystal by up to 0.3%, which is averaged out in the structure that is given."]}, "run_times": {"this_calculation": ["The learned potential PET-OMat, first guess at the structure, which DFT may not use (32 atoms): 9 s on 4 vCPUs (AMD EPYC).", "The learned potential PET-OMat, screening and relaxations of candidate slabs, 2 runs: 2.6 min (at most 96 atoms, 5 faces) and 5.1 min (at most 200 atoms, 9 faces) on 16 vCPUs (AMD EPYC).", "r²SCAN relaxation in a fixed cell, with its SCF unconverged, 2 runs (128 atoms, 14 k-points, spin-polarised, cell with vacuum): 66 min to 2.4 h each on 32 vCPUs (AMD EPYC).", "r²SCAN relaxation in a fixed cell, out of memory (128 atoms, 14 k-points, spin-polarised, cell with vacuum): 5 s on 32 vCPUs (AMD EPYC).", "Together these used 113 vCPU-hours."]}}